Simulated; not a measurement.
{"material": "monolayer MoSe₂ on Zn(0001)", "family": "contacts to monolayer semiconductors", "design": {"channel": "MoSe2", "contact": "Zn", "face": null}, "system": "monolayer MoSe₂ on Zn(0001)", "channel": "MoSe₂", "contact": "Zn", "contact_structure": "hcp", "contact_face": "(0001)", "method": "One unstrained sheet on a slab of the contact, relaxed in r²SCAN+rVV10 by our DFT code, with 0.1 eV of Gaussian smearing, from a structure that the learned potential PET-MAD had chosen and relaxed. The free sheet's HSE06 band edges, with spin–orbit shifts from r²SCAN in VASP, are placed by the electrostatic potential at the sheet's innermost atoms. The values are the cells' weighted mean.", "check_against_measurements": {"summary": "Against published spectra of 18 monolayers on clean conductors (such as those of Bruix et al.), hole barriers were 0.20 eV off (root mean square, and 0.64 at worst), and the change from one channel to another 0.13 eV off, while three monolayer transistors' electron barriers (Xing et al. and Liu et al.) were 0.16 to 0.63 eV under the calculated ones. The change from one contact to another is much less sure: in those spectra it was 0.23 eV off, no better than predicting no change (0.20), and in devices, mostly of thicker flakes that were calculated as one sheet, it was 0.34 eV off against 0.42, a gain that rests on one laboratory's series, with only 5 of 14 large calculated changes measured at half their size or more. One more measured contact gave no result, as its relaxation didn't settle. A later comparison, with one spectrum each of MoSSe, WSSe, PtTe₂, phosphorene, arsenene and PbI₂ (such as that of Sakano et al.), was worse: their hole barriers were 0.38 eV off (0.73 for phosphorene), and a change of channel 0.41 eV, against 0.73 for predicting none. Beyond those, only the dichalcogenides of Mo and W, PtSe₂, InSe and GaSe were compared. The other properties, the metallic compounds and most of the other contacts weren't.", "properties": {"electron barrier": {"bar": "missed, with an error of 0.23 eV in a change of contact in spectra, against 0.20 for predicting no change, though it met the bar in devices and, over all the spectra, for a change of channel", "least_change_taken_as_resolved": "0.45 eV"}, "hole barrier": {"bar": "missed, with an error of 0.23 eV in a change of contact in spectra, against 0.20 for predicting no change, though it met the bar in devices and, over all the spectra, for a change of channel", "least_change_taken_as_resolved": "0.45 eV"}}, "failed": {"a barrier's change between two contacts, against spectra": "an error in a change of 0.23 eV, against a bar of 0.40 and 0.20 for predicting no change, though it beat that against devices"}}, "limits": "This is an ideal, clean and static contact to an undoped sheet, unlike a metal that is evaporated straight onto one. The free sheet's edges are moved rigidly, which leaves out the contact's screening of the gap and the mixing of their states. Barriers read from transistors can be far lower. Only pure Fe, Co and Ni have spin, and no charge density wave is looked for, though a contact's free top layer can relax into one. The sheet can shift one thin slab's work function by up to about 0.3 eV.", "definitions": "The electron barrier is the sheet's conduction edge less the Fermi level, and the hole barrier the Fermi level less its valence edge. The spacing is between the two facing planes of atoms. The work of separation parts the two without letting either relax.", "free_sheet": {"structure": "2H", "lattice_A": [3.304, 3.304], "ionisation_energy_eV": 5.622, "electron_affinity_eV": 3.817}, "values": {"electron_barrier_eV": 0.61, "hole_barrier_eV": 1.195, "work_function_of_slab_underside_eV": 4.309, "vacuum_level_change_on_adding_sheet_eV": 0.126, "rigid_work_of_separation_J_per_m2": 0.447, "spacing_between_outer_planes_A": 3.213}, "cells": [{"contact_thickness": "4 planes", "contact_strains": [0.0053, 0.0053], "area_A2": 113.42, "weight": 0.5, "values": {"electron_barrier_eV": 0.637, "hole_barrier_eV": 1.168, "work_function_of_slab_underside_eV": 4.343, "vacuum_level_change_on_adding_sheet_eV": 0.12, "rigid_work_of_separation_J_per_m2": 0.432, "spacing_between_outer_planes_A": 3.239}, "largest_force_eV_per_A": 0.035, "structure_from_learned_potential": {"cell_A": [[0.0, 11.444, 0.0], [-9.911, -5.722, 0.0], [0.0, 0.0, 27.826]], "symbols": ["Mo", "Se", "Se", "Mo", "Se", "Se", "Mo", "Se", "Se", "Mo", "Se", "Se", "Mo", "Se", "Se", "Mo", "Se", "Se", "Mo", "Se", "Se", "Mo", "Se", "Se", "Mo", "Se", "Se", "Mo", "Se", "Se", "Mo", "Se", "Se", "Mo", "Se", "Se", "Zn", "Zn", "Zn", "Zn", "Zn", "Zn", "Zn", "Zn", "Zn", "Zn", "Zn", "Zn", "Zn", "Zn", "Zn", "Zn", "Zn", "Zn", "Zn", "Zn", "Zn", "Zn", "Zn", "Zn", "Zn", "Zn", "Zn", "Zn", "Zn", "Zn", "Zn", "Zn", "Zn", "Zn", "Zn", "Zn", "Zn", "Zn", "Zn", "Zn", "Zn", "Zn", "Zn", "Zn", "Zn", "Zn", "Zn", "Zn", "Zn", "Zn", "Zn", "Zn", "Zn", "Zn", "Zn", "Zn", "Zn", "Zn", "Zn", "Zn", "Zn", "Zn", "Zn", "Zn", "Zn", "Zn", "Zn", "Zn", "Zn", "Zn", "Zn", "Zn", "Zn", "Zn", "Zn", "Zn"], "positions_A": [[-14.709, 1.264, 19.163], [-14.712, 3.169, 20.823], [-14.708, 3.17, 17.511], [-11.406, 1.26, 19.165], [-11.408, 3.168, 20.826], [-11.402, 3.17, 17.52], [-13.061, 4.124, 19.166], [-13.063, 6.03, 20.824], [-13.058, 6.028, 17.515], [-14.714, 6.985, 19.163], [-14.712, 8.892, 20.822], [-14.713, 8.893, 17.511], [-9.756, 4.123, 19.169], [-9.756, 6.031, 20.826], [-9.757, 6.028, 17.521], [-11.411, 6.985, 19.166], [-11.409, 8.891, 20.823], [-11.407, 8.888, 17.512], [-13.06, 9.846, 19.162], [-13.059, 11.752, 20.822], [-13.055, 11.754, 17.511], [-6.451, 4.126, 19.165], [-6.451, 6.032, 20.823], [-6.453, 6.033, 17.513], [-8.103, 6.986, 19.166], [-8.104, 8.892, 20.823], [-8.104, 8.89, 17.511], [-9.756, 9.844, 19.163], [-9.755, 11.75, 20.823], [-9.752, 11.753, 17.512], [-6.452, 9.846, 19.162], [-6.453, 11.752, 20.822], [-6.451, 11.753, 17.511], [-8.104, 12.705, 19.164], [-8.103, 14.613, 20.825], [-8.104, 14.618, 17.519], [-8.871, -3.317, 14.261], [-6.261, -3.012, 14.216], [-7.829, -0.902, 14.211], [-9.397, 1.21, 14.279], [-5.217, -0.598, 14.218], [-6.789, 1.513, 14.234], [-8.351, 3.614, 14.434], [-2.608, -0.295, 14.331], [-4.174, 1.812, 14.213], [-5.745, 3.918, 14.238], [-7.307, 6.02, 14.31], [-0.002, 0.004, 14.473], [-1.565, 2.108, 14.263], [-3.132, 4.218, 14.193], [-4.697, 6.324, 14.206], [-0.526, 4.519, 14.205], [-2.089, 6.63, 14.233], [-3.649, 8.739, 14.246], [-1.05, 9.037, 14.441], [-9.042, -1.807, 11.803], [-6.433, -1.506, 11.803], [-7.998, 0.602, 11.803], [-9.563, 2.71, 11.803], [-5.39, 0.904, 11.803], [-6.955, 3.012, 11.803], [-8.52, 5.12, 11.803], [-2.782, 1.205, 11.803], [-4.347, 3.313, 11.803], [-5.912, 5.421, 11.803], [-7.477, -3.915, 11.803], [-0.174, 1.506, 11.803], [-1.739, 3.614, 11.803], [-3.304, 5.722, 11.803], [-4.869, 7.83, 11.803], [-0.696, 6.023, 11.803], [-2.26, 8.131, 11.803], [-3.825, -1.205, 11.803], [-1.217, 10.541, 11.803], [-8.868, -3.313, 9.423], [-6.26, -3.012, 9.423], [-7.824, -0.904, 9.423], [-9.389, 1.205, 9.423], [-5.216, -0.602, 9.423], [-6.781, 1.506, 9.423], [-8.346, 3.614, 9.423], [-2.608, -0.301, 9.423], [-4.173, 1.807, 9.423], [-5.738, 3.915, 9.423], [-7.303, 6.023, 9.423], [0.0, 0.0, 9.423], [-1.565, 2.108, 9.423], [-3.13, 4.216, 9.423], [-4.695, 6.324, 9.423], [-0.522, 4.518, 9.423], [-2.086, 6.626, 9.423], [-3.651, 8.734, 9.423], [-1.043, 9.035, 9.423], [-9.042, -1.807, 7.0], [-6.433, -1.506, 7.0], [-7.998, 0.602, 7.0], [-9.563, 2.71, 7.0], [-5.39, 0.904, 7.0], [-6.955, 3.012, 7.0], [-8.52, 5.12, 7.0], [-2.782, 1.205, 7.0], [-4.347, 3.313, 7.0], [-5.912, 5.421, 7.0], [-7.477, -3.915, 7.0], [-0.174, 1.506, 7.0], [-1.739, 3.614, 7.0], [-3.304, 5.722, 7.0], [-4.869, 7.83, 7.0], [-0.696, 6.023, 7.0], [-2.26, 8.131, 7.0], [-3.825, -1.205, 7.0], [-1.217, 10.541, 7.0]]}, "structure_after_dft": {"cell_A": [[0.0, 11.444, 0.0], [-9.911, -5.722, 0.0], [0.0, 0.0, 27.826]], "symbols": ["Mo", "Se", "Se", "Mo", "Se", "Se", "Mo", "Se", "Se", "Mo", "Se", "Se", "Mo", "Se", "Se", "Mo", "Se", "Se", "Mo", "Se", "Se", "Mo", "Se", "Se", "Mo", "Se", "Se", "Mo", "Se", "Se", "Mo", "Se", "Se", "Mo", "Se", "Se", "Zn", "Zn", "Zn", "Zn", "Zn", "Zn", "Zn", "Zn", "Zn", "Zn", "Zn", "Zn", "Zn", "Zn", "Zn", "Zn", "Zn", "Zn", "Zn", "Zn", "Zn", "Zn", "Zn", "Zn", "Zn", "Zn", "Zn", "Zn", "Zn", "Zn", "Zn", "Zn", "Zn", "Zn", "Zn", "Zn", "Zn", "Zn", "Zn", "Zn", "Zn", "Zn", "Zn", "Zn", "Zn", "Zn", "Zn", "Zn", "Zn", "Zn", "Zn", "Zn", "Zn", "Zn", "Zn", "Zn", "Zn", "Zn", "Zn", "Zn", "Zn", "Zn", "Zn", "Zn", "Zn", "Zn", "Zn", "Zn", "Zn", "Zn", "Zn", "Zn", "Zn", "Zn", "Zn", "Zn"], "positions_A": [[-14.708, 1.266, 19.132], [-14.709, 3.172, 20.79], [-14.706, 3.173, 17.471], [-11.402, 1.266, 19.135], [-11.404, 3.171, 20.795], [-11.398, 3.174, 17.476], [-13.054, 4.125, 19.136], [-13.058, 6.033, 20.792], [-13.052, 6.028, 17.473], [-14.708, 6.987, 19.132], [-14.707, 8.895, 20.788], [-14.71, 8.896, 17.47], [-9.752, 4.127, 19.14], [-9.753, 6.036, 20.795], [-9.754, 6.03, 17.477], [-11.405, 6.986, 19.136], [-11.405, 8.896, 20.79], [-11.403, 8.891, 17.47], [-13.056, 9.848, 19.13], [-13.056, 11.755, 20.789], [-13.054, 11.758, 17.47], [-6.45, 4.129, 19.134], [-6.448, 6.036, 20.792], [-6.454, 6.036, 17.472], [-8.102, 6.988, 19.136], [-8.101, 8.897, 20.791], [-8.102, 8.893, 17.471], [-9.752, 9.848, 19.132], [-9.75, 11.755, 20.791], [-9.749, 11.76, 17.472], [-6.449, 9.849, 19.132], [-6.447, 11.756, 20.79], [-6.449, 11.758, 17.47], [-8.099, 12.711, 19.135], [-8.098, 14.617, 20.795], [-8.103, 14.623, 17.475], [-8.866, -3.313, 14.227], [-6.257, -3.012, 14.198], [-7.825, -0.904, 14.198], [-9.392, 1.204, 14.243], [-5.215, -0.6, 14.199], [-6.783, 1.506, 14.211], [-8.344, 3.612, 14.333], [-2.611, -0.294, 14.308], [-4.173, 1.809, 14.184], [-5.738, 3.915, 14.2], [-7.298, 6.022, 14.271], [0.002, 0.002, 14.358], [-1.564, 2.109, 14.216], [-3.13, 4.217, 14.172], [-4.693, 6.325, 14.182], [-0.523, 4.517, 14.183], [-2.087, 6.626, 14.2], [-3.649, 8.737, 14.213], [-1.046, 9.036, 14.331], [-9.042, -1.807, 11.808], [-6.433, -1.506, 11.808], [-7.998, 0.602, 11.808], [-9.563, 2.71, 11.808], [-5.39, 0.904, 11.808], [-6.955, 3.012, 11.808], [-8.52, 5.12, 11.808], [-2.782, 1.205, 11.808], [-4.347, 3.313, 11.808], [-5.912, 5.421, 11.808], [-7.477, -3.915, 11.808], [-0.174, 1.506, 11.808], [-1.739, 3.614, 11.808], [-3.304, 5.722, 11.808], [-4.869, 7.83, 11.808], [-0.696, 6.023, 11.808], [-2.26, 8.131, 11.808], [-3.825, -1.205, 11.808], [-1.217, 10.541, 11.808], [-8.868, -3.313, 9.462], [-6.26, -3.012, 9.462], [-7.824, -0.904, 9.462], [-9.389, 1.205, 9.462], [-5.216, -0.602, 9.462], [-6.781, 1.506, 9.462], [-8.346, 3.614, 9.462], [-2.608, -0.301, 9.462], [-4.173, 1.807, 9.462], [-5.738, 3.915, 9.462], [-7.303, 6.023, 9.462], [0.0, 0.0, 9.462], [-1.565, 2.108, 9.462], [-3.13, 4.216, 9.462], [-4.695, 6.324, 9.462], [-0.522, 4.518, 9.462], [-2.086, 6.626, 9.462], [-3.651, 8.734, 9.462], [-1.043, 9.035, 9.462], [-9.042, -1.807, 7.069], [-6.433, -1.506, 7.069], [-7.998, 0.602, 7.069], [-9.563, 2.71, 7.069], [-5.39, 0.904, 7.069], [-6.955, 3.012, 7.069], [-8.52, 5.12, 7.069], [-2.782, 1.205, 7.069], [-4.347, 3.313, 7.069], [-5.912, 5.421, 7.069], [-7.477, -3.915, 7.069], [-0.174, 1.506, 7.069], [-1.739, 3.614, 7.069], [-3.304, 5.722, 7.069], [-4.869, 7.83, 7.069], [-0.696, 6.023, 7.069], [-2.26, 8.131, 7.069], [-3.825, -1.205, 7.069], [-1.217, 10.541, 7.069]]}}, {"contact_thickness": "5 planes", "contact_strains": [0.0053, 0.0053], "area_A2": 113.42, "weight": 0.5, "values": {"electron_barrier_eV": 0.583, "hole_barrier_eV": 1.222, "work_function_of_slab_underside_eV": 4.274, "vacuum_level_change_on_adding_sheet_eV": 0.132, "rigid_work_of_separation_J_per_m2": 0.462, "spacing_between_outer_planes_A": 3.186}, "largest_force_eV_per_A": 0.007, "structure_from_learned_potential": {"cell_A": [[0.0, 11.444, 0.0], [-9.911, -5.722, 0.0], [0.0, 0.0, 30.15]], "symbols": ["Mo", "Se", "Se", "Mo", "Se", "Se", "Mo", "Se", "Se", "Mo", "Se", "Se", "Mo", "Se", "Se", "Mo", "Se", "Se", "Mo", "Se", "Se", "Mo", "Se", "Se", "Mo", "Se", "Se", "Mo", "Se", "Se", "Mo", "Se", "Se", "Mo", "Se", "Se", "Zn", "Zn", "Zn", "Zn", "Zn", "Zn", "Zn", "Zn", "Zn", "Zn", "Zn", "Zn", "Zn", "Zn", "Zn", "Zn", "Zn", "Zn", "Zn", "Zn", "Zn", "Zn", "Zn", "Zn", "Zn", "Zn", "Zn", "Zn", "Zn", "Zn", "Zn", "Zn", "Zn", "Zn", "Zn", "Zn", "Zn", "Zn", "Zn", "Zn", "Zn", "Zn", "Zn", "Zn", "Zn", "Zn", "Zn", "Zn", "Zn", "Zn", "Zn", "Zn", "Zn", "Zn", "Zn", "Zn", "Zn", "Zn", "Zn", "Zn", "Zn", "Zn", "Zn", "Zn", "Zn", "Zn", "Zn", "Zn", "Zn", "Zn", "Zn", "Zn", "Zn", "Zn", "Zn", "Zn", "Zn", "Zn", "Zn", "Zn", "Zn", "Zn", "Zn", "Zn", "Zn", "Zn", "Zn", "Zn", "Zn", "Zn", "Zn", "Zn", "Zn", "Zn", "Zn"], "positions_A": [[-14.708, 1.266, 21.486], [-14.712, 3.17, 23.145], [-14.708, 3.171, 19.833], [-11.405, 1.259, 21.488], [-11.408, 3.168, 23.149], [-11.401, 3.171, 19.844], [-13.061, 4.125, 21.488], [-13.063, 6.031, 23.147], [-13.058, 6.029, 19.838], [-14.714, 6.987, 21.486], [-14.712, 8.893, 23.145], [-14.712, 8.895, 19.833], [-9.755, 4.124, 21.493], [-9.756, 6.033, 23.15], [-9.758, 6.029, 19.846], [-11.411, 6.986, 21.49], [-11.409, 8.893, 23.146], [-11.407, 8.889, 19.834], [-13.06, 9.847, 21.485], [-13.059, 11.753, 23.145], [-13.055, 11.755, 19.833], [-6.45, 4.128, 21.488], [-6.45, 6.034, 23.146], [-6.452, 6.034, 19.836], [-8.102, 6.988, 21.488], [-8.104, 8.893, 23.145], [-8.103, 8.891, 19.833], [-9.755, 9.844, 21.485], [-9.754, 11.75, 23.146], [-9.752, 11.754, 19.835], [-6.452, 9.847, 21.484], [-6.452, 11.753, 23.145], [-6.451, 11.755, 19.832], [-8.104, 12.705, 21.487], [-8.102, 14.614, 23.148], [-8.104, 14.62, 19.843], [-8.87, -3.32, 16.594], [-6.26, -3.013, 16.545], [-7.829, -0.903, 16.54], [-9.398, 1.211, 16.616], [-5.217, -0.597, 16.546], [-6.792, 1.513, 16.563], [-8.352, 3.612, 16.807], [-2.606, -0.294, 16.682], [-4.174, 1.811, 16.541], [-5.747, 3.917, 16.567], [-7.307, 6.018, 16.654], [-0.0, 0.004, 16.851], [-1.563, 2.106, 16.596], [-3.132, 4.218, 16.52], [-4.696, 6.325, 16.534], [-0.525, 4.518, 16.533], [-2.087, 6.632, 16.562], [-3.646, 8.741, 16.576], [-1.051, 9.037, 16.818], [-9.042, -1.807, 14.134], [-6.433, -1.506, 14.134], [-7.998, 0.602, 14.134], [-9.563, 2.71, 14.134], [-5.39, 0.904, 14.134], [-6.955, 3.012, 14.134], [-8.52, 5.12, 14.134], [-2.782, 1.205, 14.134], [-4.347, 3.313, 14.134], [-5.912, 5.421, 14.134], [-7.477, -3.915, 14.134], [-0.174, 1.506, 14.134], [-1.739, 3.614, 14.134], [-3.304, 5.722, 14.134], [-4.869, 7.83, 14.134], [-0.696, 6.023, 14.134], [-2.26, 8.131, 14.134], [-3.825, -1.205, 14.134], [-1.217, 10.541, 14.134], [-8.868, -3.313, 11.769], [-6.26, -3.012, 11.769], [-7.824, -0.904, 11.769], [-9.389, 1.205, 11.769], [-5.216, -0.602, 11.769], [-6.781, 1.506, 11.769], [-8.346, 3.614, 11.769], [-2.608, -0.301, 11.769], [-4.173, 1.807, 11.769], [-5.738, 3.915, 11.769], [-7.303, 6.023, 11.769], [0.0, 0.0, 11.769], [-1.565, 2.108, 11.769], [-3.13, 4.216, 11.769], [-4.695, 6.324, 11.769], [-0.522, 4.518, 11.769], [-2.086, 6.626, 11.769], [-3.651, 8.734, 11.769], [-1.043, 9.035, 11.769], [-9.042, -1.807, 9.416], [-6.433, -1.506, 9.416], [-7.998, 0.602, 9.416], [-9.563, 2.71, 9.416], [-5.39, 0.904, 9.416], [-6.955, 3.012, 9.416], [-8.52, 5.12, 9.416], [-2.782, 1.205, 9.416], [-4.347, 3.313, 9.416], [-5.912, 5.421, 9.416], [-7.477, -3.915, 9.416], [-0.174, 1.506, 9.416], [-1.739, 3.614, 9.416], [-3.304, 5.722, 9.416], [-4.869, 7.83, 9.416], [-0.696, 6.023, 9.416], [-2.26, 8.131, 9.416], [-3.825, -1.205, 9.416], [-1.217, 10.541, 9.416], [-8.868, -3.313, 7.0], [-6.26, -3.012, 7.0], [-7.824, -0.904, 7.0], [-9.389, 1.205, 7.0], [-5.216, -0.602, 7.0], [-6.781, 1.506, 7.0], [-8.346, 3.614, 7.0], [-2.608, -0.301, 7.0], [-4.173, 1.807, 7.0], [-5.738, 3.915, 7.0], [-7.303, 6.023, 7.0], [0.0, 0.0, 7.0], [-1.565, 2.108, 7.0], [-3.13, 4.216, 7.0], [-4.695, 6.324, 7.0], [-0.522, 4.518, 7.0], [-2.086, 6.626, 7.0], [-3.651, 8.734, 7.0], [-1.043, 9.035, 7.0]]}, "structure_after_dft": {"cell_A": [[0.0, 11.444, 0.0], [-9.911, -5.722, 0.0], [0.0, 0.0, 30.15]], "symbols": ["Mo", "Se", "Se", "Mo", "Se", "Se", "Mo", "Se", "Se", "Mo", "Se", "Se", "Mo", "Se", "Se", "Mo", "Se", "Se", "Mo", "Se", "Se", "Mo", "Se", "Se", "Mo", "Se", "Se", "Mo", "Se", "Se", "Mo", "Se", "Se", "Mo", "Se", "Se", "Zn", "Zn", "Zn", "Zn", "Zn", "Zn", "Zn", "Zn", "Zn", "Zn", "Zn", "Zn", "Zn", "Zn", "Zn", "Zn", "Zn", "Zn", "Zn", "Zn", "Zn", "Zn", "Zn", "Zn", "Zn", "Zn", "Zn", "Zn", "Zn", "Zn", "Zn", "Zn", "Zn", "Zn", "Zn", "Zn", "Zn", "Zn", "Zn", "Zn", "Zn", "Zn", "Zn", "Zn", "Zn", "Zn", "Zn", "Zn", "Zn", "Zn", "Zn", "Zn", "Zn", "Zn", "Zn", "Zn", "Zn", "Zn", "Zn", "Zn", "Zn", "Zn", "Zn", "Zn", "Zn", "Zn", "Zn", "Zn", "Zn", "Zn", "Zn", "Zn", "Zn", "Zn", "Zn", "Zn", "Zn", "Zn", "Zn", "Zn", "Zn", "Zn", "Zn", "Zn", "Zn", "Zn", "Zn", "Zn", "Zn", "Zn", "Zn", "Zn", "Zn", "Zn", "Zn"], "positions_A": [[-14.707, 1.268, 21.417], [-14.708, 3.173, 23.076], [-14.704, 3.174, 19.756], [-11.401, 1.266, 21.42], [-11.404, 3.171, 23.081], [-11.396, 3.175, 19.763], [-13.054, 4.126, 21.422], [-13.057, 6.034, 23.078], [-13.052, 6.029, 19.759], [-14.707, 6.988, 21.418], [-14.705, 8.896, 23.074], [-14.71, 8.897, 19.756], [-9.751, 4.128, 21.428], [-9.752, 6.037, 23.082], [-9.754, 6.03, 19.765], [-11.405, 6.987, 21.422], [-11.404, 8.898, 23.075], [-11.403, 8.891, 19.757], [-13.055, 9.85, 21.416], [-13.055, 11.756, 23.074], [-13.052, 11.76, 19.756], [-6.448, 4.13, 21.42], [-6.447, 6.037, 23.077], [-6.454, 6.037, 19.758], [-8.101, 6.99, 21.422], [-8.1, 8.898, 23.076], [-8.102, 8.894, 19.756], [-9.751, 9.849, 21.418], [-9.749, 11.756, 23.076], [-9.748, 11.761, 19.758], [-6.448, 9.85, 21.418], [-6.446, 11.756, 23.075], [-6.448, 11.759, 19.755], [-8.098, 12.712, 21.42], [-8.096, 14.618, 23.081], [-8.102, 14.624, 19.763], [-8.866, -3.315, 16.567], [-6.258, -3.014, 16.533], [-7.826, -0.904, 16.532], [-9.393, 1.203, 16.589], [-5.215, -0.601, 16.535], [-6.782, 1.506, 16.549], [-8.345, 3.61, 16.682], [-2.606, -0.298, 16.614], [-4.172, 1.809, 16.523], [-5.738, 3.914, 16.542], [-7.299, 6.02, 16.61], [0.002, 0.002, 16.722], [-1.564, 2.109, 16.561], [-3.13, 4.216, 16.504], [-4.693, 6.322, 16.518], [-0.523, 4.517, 16.519], [-2.088, 6.625, 16.538], [-3.65, 8.734, 16.556], [-1.047, 9.034, 16.691], [-9.042, -1.807, 14.135], [-6.433, -1.506, 14.135], [-7.998, 0.602, 14.135], [-9.563, 2.71, 14.135], [-5.39, 0.904, 14.135], [-6.955, 3.012, 14.135], [-8.52, 5.12, 14.135], [-2.782, 1.205, 14.135], [-4.347, 3.313, 14.135], [-5.912, 5.421, 14.135], [-7.477, -3.915, 14.135], [-0.174, 1.506, 14.135], [-1.739, 3.614, 14.135], [-3.304, 5.722, 14.135], [-4.869, 7.83, 14.135], [-0.696, 6.023, 14.135], [-2.26, 8.131, 14.135], [-3.825, -1.205, 14.135], [-1.217, 10.541, 14.135], [-8.868, -3.313, 11.804], [-6.26, -3.012, 11.804], [-7.824, -0.904, 11.804], [-9.389, 1.205, 11.804], [-5.216, -0.602, 11.804], [-6.781, 1.506, 11.804], [-8.346, 3.614, 11.804], [-2.608, -0.301, 11.804], [-4.173, 1.807, 11.804], [-5.738, 3.915, 11.804], [-7.303, 6.023, 11.804], [0.0, 0.0, 11.804], [-1.565, 2.108, 11.804], [-3.13, 4.216, 11.804], [-4.695, 6.324, 11.804], [-0.522, 4.518, 11.804], [-2.086, 6.626, 11.804], [-3.651, 8.734, 11.804], [-1.043, 9.035, 11.804], [-9.042, -1.807, 9.483], [-6.433, -1.506, 9.483], [-7.998, 0.602, 9.483], [-9.563, 2.71, 9.483], [-5.39, 0.904, 9.483], [-6.955, 3.012, 9.483], [-8.52, 5.12, 9.483], [-2.782, 1.205, 9.483], [-4.347, 3.313, 9.483], [-5.912, 5.421, 9.483], [-7.477, -3.915, 9.483], [-0.174, 1.506, 9.483], [-1.739, 3.614, 9.483], [-3.304, 5.722, 9.483], [-4.869, 7.83, 9.483], [-0.696, 6.023, 9.483], [-2.26, 8.131, 9.483], [-3.825, -1.205, 9.483], [-1.217, 10.541, 9.483], [-8.868, -3.313, 7.082], [-6.26, -3.012, 7.082], [-7.824, -0.904, 7.082], [-9.389, 1.205, 7.082], [-5.216, -0.602, 7.082], [-6.781, 1.506, 7.082], [-8.346, 3.614, 7.082], [-2.608, -0.301, 7.082], [-4.173, 1.807, 7.082], [-5.738, 3.915, 7.082], [-7.303, 6.023, 7.082], [0.0, 0.0, 7.082], [-1.565, 2.108, 7.082], [-3.13, 4.216, 7.082], [-4.695, 6.324, 7.082], [-0.522, 4.518, 7.082], [-2.086, 6.626, 7.082], [-3.651, 8.734, 7.082], [-1.043, 9.035, 7.082]]}}], "run_times": ["starting structure from the learned potential PET-MAD, 2 runs (112 to 131 atoms): 35 to 48 s each on 16 vCPUs (Intel Xeon).", "r²SCAN+rVV10 relaxation in our DFT code, 2 runs (112 to 131 atoms): 294 to 818 s each on 60 vCPUs (AMD EPYC).", "r²SCAN+rVV10 single point in our DFT code, 2 runs (112 to 131 atoms): 206 to 315 s each on 60 vCPUs (AMD EPYC).", "r²SCAN+rVV10 single points on the whole and its two parts in our DFT code, 2 runs (112 to 131 atoms): 239 to 313 s each on 60 vCPUs (AMD EPYC)."]}